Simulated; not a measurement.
{"formula": "Ba5Mn5O14", "space_group": "Ama2", "property": "relaxed structure and formation energy", "method": {"name": "r²SCAN+U (U = 1.7 eV on Mn)", "program": "dft", "known_error": "On oxides and halides with a U in our tests, it missed measured formation enthalpies by 0.03 eV per atom and volumes by 1% on average. Its competing phases and elements may have used any of our builds. Put on one zero, their energies agreed within 0.13 meV per atom in nine of ten, but about one magnetic run in fifty ended in another state."}, "notes": ["A learned potential took the relaxation's first steps, and DFT finished it. No distortion of lower symmetry was looked for, except any that an order of spins or orbitals brings, so the crystal may be unstable against one.", "The hull is built from a list of measured and predicted phases of these elements, in the same method. Most of those were relaxed by a learned potential and then loosely by DFT, which in a few left the potential's cell as it was.", "The energies of the metals with a U, and of O₂, F₂ and Cl₂, each have a shift that is fitted to measured formation enthalpies.", "A label such as Ba1 counts that element's sites, in the structure's order.", "The formation energy is relative to bcc Ba, Mn's fitted energy and O₂'s fitted energy.", "The relaxed crystal is itself among the listed phases, one from the Materials Project.", "Its gap is called direct or indirect in the zone of the magnetic cell, which is twice as large as the crystal's primitive cell and folds its bands.", "In our tests on oxides, the gap in r²SCAN with a U missed measured ones by 0.5 eV on average, and was about as often too wide as too narrow.", "r²SCAN+U can choose the wrong magnetic order, or give one to a crystal that really has none."], "caution": "Some of these results are doubtful; see the notes after them.", "values": {"formation_energy_eV_per_atom": -2.555, "energy_above_hull_meV_per_atom": 0, "band_gap_eV": 1.82, "gap_is_direct": false, "least_direct_gap_eV": 1.84, "density_g_per_cm3": 5.96, "volume_Å3_per_atom": 13.76, "magnetic_order": "antiferromagnetic", "kind_of_order_is_decided_in_this_method": true, "net_moment_μB_per_formula_unit": 0.0, "dimensions_of_bonding": 3, "is_polar": true, "nearest_neighbours_Å": {"Mn–O": 1.85, "Ba–O": 2.72}, "neighbours": {"Ba1": "10 O at 2.72 to 3.00 Å", "Ba2": "12 O at 2.84 to 3.00 Å [BaO₁₂ anticuboctahedron]", "Ba3": "11 O at 2.72 to 3.21 Å", "Mn1": "6 O (2 at 1.89 and 4 at 1.90 Å) [MnO₆ octahedron, angles 83 to 97°]", "Mn2": "6 O at 1.85 to 1.98 Å [MnO₆ octahedron, angles 80 to 96°]", "Mn3": "5 O at 1.91 to 2.00 Å and 1 Mn at 2.70 Å [MnO₅ square pyramid]", "O1, O2, O4 and O5": "2 Mn at 1.89 to 1.93 Å (82 to 90° apart) and 4 Ba at 2.72 to 3.21 Å", "O3": "2 Mn at 1.90 and 1.98 Å (80° apart) and 4 Ba (1 at 2.72, 2 at 2.85 and 1 at 2.93 Å)", "O6, O7 and O8": "2 Mn at 1.85 to 2.00 Å (174 to 179° apart) and 4 Ba at 2.82 to 3.00 Å"}, "shortest_distances_of_other_pairs_Å": {"Mn–Mn": 2.51, "Ba–Mn": 3.35, "Ba–Ba": 3.92}, "lowest_mixture_of_other_formulas": [{"formula": "Ba8Mn8O23", "space_group": "Amm2", "share_of_atoms": 0.711, "formation_energy_eV_per_atom": -2.551, "structure_is_from": "the Materials Project"}, {"formula": "Ba8Mn8O21", "space_group": "Pm", "share_of_atoms": 0.289, "formation_energy_eV_per_atom": -2.557, "structure_is_from": "the Materials Project"}], "energy_above_that_mixture_meV_per_atom": -2}, "structure": {"cell": {"a": 23.486, "b": 9.828, "c": 5.724}, "sites": [["Ba", "4b", 0.25, 0.005, 0], ["Ba", "8c", 0.0461, 0.1674, 0.496], ["Ba", "8c", 0.1406, 0.3383, 0.0056], ["Mn", "4a", 0, 0, 0.99], ["Mn", "8c", 0.1066, 0.502, 0.4994], ["Mn", "8c", 0.1926, 0.1691, 0.4951], ["O", "4b", 0.25, 0.0331, 0.5225], ["O", "4b", 0.25, 0.2518, 0.307], ["O", "8c", 0.0519, 0.4258, 0.2702], ["O", "8c", 0.0516, 0.4267, 0.7128], ["O", "8c", 0.0516, 0.1481, 0.9932], ["O", "8c", 0.1477, 0.0826, 0.2387], ["O", "8c", 0.1513, 0.3389, 0.5092], ["O", "8c", 0.1518, 0.0913, 0.7598]], "relaxed_in": "r²SCAN+U (U = 1.7 eV on Mn)", "before_relaxation": {"source": "a calculated one from the Materials Project", "space_group": "Ama2", "cell": {"a": 23.549, "b": 9.867, "c": 5.732}, "sites": [["Ba", "4b", 0.25, 0.0007, 0], ["Ba", "8c", 0.0453, 0.1665, 0.4947], ["Ba", "8c", 0.1404, 0.3355, 0.0041], ["Mn", "4a", 0, 0, 0.989], ["Mn", "8c", 0.107, 0.4999, 0.4972], ["Mn", "8c", 0.192, 0.1643, 0.4928], ["O", "4b", 0.25, 0.0303, 0.5252], ["O", "4b", 0.25, 0.2477, 0.3098], ["O", "8c", 0.0514, 0.4246, 0.269], ["O", "8c", 0.0514, 0.4259, 0.7108], ["O", "8c", 0.0521, 0.1463, 0.9919], ["O", "8c", 0.1483, 0.0794, 0.237], ["O", "8c", 0.1512, 0.3347, 0.5088], ["O", "8c", 0.1517, 0.0873, 0.7565]]}}, "notes_on_the_results": {"notes": ["Through its 10 O, Ba1 shares faces with 6 Ba and 4 Mn, edges with 4 Mn, and corners with 10 Ba. Through its 12 O, Ba2 shares faces with 7 Ba and 7 Mn, and corners with 9 Ba and 3 Mn. Through its 11 O, Ba3 shares faces with 7 Ba and 5 Mn, edges with 1 Ba and 1 Mn, and corners with 6 Ba and 5 Mn. Through its 6 O, Mn1 shares faces with 6 Ba and 2 Mn, and corners with 6 Ba. Through its 6 O, Mn2 shares faces with 7 Ba and 1 Mn, and corners with 3 Ba and 3 Mn (Mn–O–Mn 174 to 179°). Through its 5 O, Mn3 shares faces with 4 Ba, edges with 3 Ba and 1 Mn, and corners with 2 Ba and 3 Mn (Mn–O–Mn 174 to 179°).", "Another structure of this formula, one built by analogy with a form of Ba₅Co₅O₁₄, in space group P-3m1, lies 66 meV per atom above the crystal.", "Occupations of the d shells' natural orbitals, out of 1 for each spin, with U = 1.7 eV on Mn: Mn1, majority 0.99 × 3, 0.49 × 2 and minority 0.34 × 2, 0.14 × 3; Mn2, majority 0.99 × 3, 0.54, 0.48 and minority 0.31, 0.30, 0.15, 0.14, 0.13; Mn3, majority 0.99 × 3, 0.93, 0.46 and minority 0.26, 0.16, 0.12, 0.11, 0.10.", "The electrons with a U may settle in several states, and this is the lowest that a search found in this cell."]}, "run_times": {"relaxation_and_ground_state": ["The learned potential PET-OMat, first guess at the structure, which DFT may not use (48 atoms): 14 s on 4 vCPUs (Intel Xeon).", "r²SCAN+U single point, 3 runs (48 atoms, spin-polarised): from 52 s (16 k-points) to 5.3 min (60 k-points) on 4 vCPUs (Intel Xeon), summing to 7.9 min.", "r²SCAN+U single point, 83 runs (spin-polarised): from 16 s (48 atoms, 16 k-points, light settings) to 99 s (96 atoms, 30 k-points) on 16 vCPUs, summing to 42 min.", "r²SCAN+U search for the lowest filling of the orbitals (48 atoms, 9 k-points, spin-polarised, light settings): 10 min on 4 vCPUs (Intel Xeon Platinum 8488C).", "r²SCAN+U search for the lowest filling of the orbitals (96 atoms, 4 k-points, spin-polarised, light settings): 84 s on 16 vCPUs (AMD EPYC).", "r²SCAN+U relaxation (48 atoms, 16 k-points, spin-polarised, 6 steps): 8 s on one H100 GPU.", "r²SCAN+U relaxation (48 atoms, 16 k-points, spin-polarised, 6 steps): 3.8 min on 4 vCPUs (Intel Xeon 6975P-C).", "r²SCAN+U relaxation, 6 runs (spin-polarised): from 38 s (48 atoms, 16 k-points, 6 steps) to 1.9 min (48 atoms, 16 k-points, 7 steps) on 16 vCPUs, summing to 6.7 min.", "r²SCAN+U single point with band energies, 3 runs (96 atoms, 30 k-points, spin-polarised): from 2.5 min (bands at 12 k-points) to 4.4 min (bands at 34 k-points) on 16 vCPUs (AMD EPYC), summing to 9.8 min.", "Together these used 18 vCPU-hours and 8 s of an H100."]}}